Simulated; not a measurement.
{"formula": "As2O3", "space_group": "P2_1", "property": "band gap", "method": {"name": "HSE06, without phonons or spin–orbit coupling, but for the values that name the coupling", "program": "dft"}, "notes": ["HSE06's band edges were sought on its k-mesh, at points where the ground state's bands lie at or near their edges, and where its own levels pointed to a narrower gap. So a place that symmetry doesn't fix is usually taken from those bands, and is only rough.", "Coordinates of k are in the reciprocal axes of the conventional cell."], "caution": "The crystal's structure or ground state is in some doubt; see the notes after the results.", "structure": {"cell": {"a": 8.213, "b": 4.505, "c": 8.839, "beta": 102.72}, "sites": [["As", "2a", 0.0805, -0.0198, 0.1238], ["As", "2a", 0.1321, 0.4247, 0.5623], ["As", "2a", 0.368, 1.116, 0.9393], ["As", "2a", 0.4197, 0.5, 0.376], ["O", "2a", 0.0462, 0.7974, 0.9373], ["O", "2a", 0.0733, 0.8062, 0.5356], ["O", "2a", 0.2182, 0.3738, 0.3923], ["O", "2a", 0.2785, 0.1236, 0.1088], ["O", "2a", 0.4601, 0.6737, 0.5658], ["O", "2a", 0.4296, 0.4973, 0.9553]], "relaxed_in": "r²SCAN+rVV10", "starting_structure": "a calculated one from the Materials Project"}, "values": {"band_gap_eV": 4.31, "gap_type": "indirect", "valence_top_at": "Γ", "conduction_bottom_at": "near k = (0.33, 0, 0.17)", "least_direct_gap_eV": 4.42, "least_direct_gap_at": "near k = (0.2, 0, 0.13)", "band_gap_with_spin_orbit_eV": 4.28}, "measured": ["Measured on As2O3 (phase not stated): band gap 4.0 eV.", "Measured on As2O3 (monoclinic, P21/c): band gap 4.0 eV.", "Measured on As2O3 (phase not stated): band gap 4.0 eV (approximate value)."], "ground_state": {"method": "r²SCAN+rVV10", "program": "dft", "energy_above_hull_meV_per_atom": 11, "band_gap_eV": 3.5, "magnetic_order": "none"}, "notes_on_the_results": {"notes": ["The gap with spin–orbit coupling is HSE06's, less the 0.03 eV that the coupling takes from the gap in r²SCAN on this structure.", "The remaining notes are on the crystal's structure and ground state.", "The crystal's relaxation moved far from the starting structure.", "The crystal lies 11 meV per atom above another structure of this formula, a measured one (COD 9009693) in space group P2_1/c."], "on_the_method": {"known_error": "In our tests on crystals other than halides to which it gave 4 to 6 eV, HSE06 missed 14 measured band gaps by 0.4 eV on average, nearly always too narrow, and 28 edges of absorption by as much, either way."}}, "run_times": {"this_property": ["HSE06 single point with band energies (20 atoms, 16 k-points, bands at 3 k-points): 35 s on 16 vCPUs (AMD EPYC).", "r²SCAN single point (20 atoms, 32 k-points): 13 s on 4 vCPUs (AMD EPYC).", "r²SCAN single point (20 atoms, 120 k-points): 13 s on 16 vCPUs (AMD EPYC).", "r²SCAN single point with band energies, 2 runs (20 atoms, 32 k-points): 16 s (bands at 48 k-points) and 21 s (bands at 86 k-points) on 16 vCPUs (AMD EPYC).", "r²SCAN single point with band energies (20 atoms, 32 k-points, bands at 15 k-points): 19 s on 4 vCPUs (AMD EPYC).", "r²SCAN+SOC single point with band energies (20 atoms, 32 k-points, with a search for the band edges over many further k-points): 95 s on 16 vCPUs (AMD EPYC).", "Together these used 50 vCPU-minutes.", "Of these, the runs added for a study of the band edges with spin–orbit coupling (methods run: r²SCAN, r²SCAN+SOC) used 41 vCPU-minutes.", "A calculation may also rest on runs that weren't added for it."]}}